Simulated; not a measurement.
{"title": "Selective deposition: H₂ [hydrogen] on what MoO₂(acac)₂ [bis(acetylacetonato)dioxomolybdenum] leaves on amorphous TiO₂ with 4.1 OH per nm²", "notation": "A star marks what is bound to the surface. ·H marks a molecule or ligand that has taken up a hydrogen. acac is acetylacetonato. ·H₂ marks one that has taken up two. Where an atom is called the face's, it may be the fragment's.", "series": [{"series": "Selective deposition: H₂ [hydrogen] on what MoO₂(acac)₂ [bis(acetylacetonato)dioxomolybdenum] leaves on each surface", "what_changes": "the surface"}, {"series": "Selective deposition: H₂ [hydrogen] on what each precursor leaves on amorphous TiO₂ with 4.1 OH per nm²", "what_changes": "the precursor"}, {"series": "Selective deposition: each co-reactant on what MoO₂(acac)₂ [bis(acetylacetonato)dioxomolybdenum] leaves on amorphous TiO₂ with 4.1 OH per nm²", "what_changes": "the co-reactant"}], "method": {"slab": "The slab is a free film of fixed area, which a learned potential quenched from the melt and r²SCAN+rVV10 relaxed. Its lower part is held, and its back is bare. r²SCAN+rVV10 chose the places of three split water molecules on top, and found none of the potential's annealed forms lower. It carries the product of the fastest first reaction that was found, O–H* + MoO₂(acac)₂ → O–MoO₂(acac)* + Hacac. For this record DFT relaxed all but the 47 held atoms of the slab's 133 (MoTi₃₆C₅H₁₂O₇₉), in a periodic cell of 13.00 by 13.00 Å at 120° (1.46 nm²) that is 30 Å high.", "dft": "Plane-wave PAW DFT, with a cutoff of 540 eV (around which the plane waves fade out), the Γ point alone, Gaussian smearing of 0.01 eV and a dipole correction. Each gas is one molecule in a box, at the same cutoff. Structures were converged on r²SCAN+rVV10's own forces, to 0.03 eV/Å unless a doubt says otherwise, by our optimiser, in which a learned potential only chooses the next point. Each energy is then a single point with a search for lower electronic states, magnetic ones included. The values in HSE06-D3(BJ), optB88-vdW, rev-vdW-DF2 and ωB97M-V are such single points on r²SCAN+rVV10's structures, and not those methods' own minima or saddles. ωB97M-V was run only where r²SCAN+rVV10 gives the slab a gap of over 1.2 eV in all the states concerned.", "search_for_poses": "The bound state is the lowest unreacted one that the searches for reactions met, so only places near the reacting sites were tried.", "search_for_reactions": "The sorts of reaction were chosen by rule, from the molecule's groups and the face's sites. Each was searched with the potential PET-MAD (PET-MAD-S 1.6, learned from r²SCAN without spin), with D3(BJ) added, from many docked starts at a few sites of each kind, by climbing from half-made bonds and by driving them. A second search with a learned potential proposed further paths. DFT followed the likeliest paths of the likeliest sorts, going by their tops and by how firmly their products are held. A product is its own path's, and a lower one may lie at another site. A saddle has a negative curvature in DFT, and was followed down on both sides. No barrier was searched for between the gas, the bound state and a path's own start. A lower path, or another reaction altogether, may exist.", "warnings": "The optimiser's points go through the program's interface for dynamics, which can warn of a trajectory's energy whenever the search jumps to an unrelated structure. A real change of electronic state at a given structure shows against its single point, and is then listed as a doubt.", "states": "All of these are r²SCAN+rVV10's, unless a key names another method. An atom's number is its place in the cell, and a bonded neighbour is any atom within about 1.3 times the sum of the covalent radii, which at a saddle can be a mere contact. Energies count from the surface before the step, with any arriving gas far away. An imaginary wavenumber is from DFT's curvature along a direction that the optimiser's model gave, so its size is a lower limit. Atoms' moments are Hirshfeld's. A slab's gap and edges are those of the whole thin slab at its k-points, surface states and underside included, so they aren't the material's own. Where a molecule has no bound empty level, its LUMO is a state of its box. The dipole is the whole cell's, and is positive where its positive end is on top. Lists of vibrations hold the other atoms still, and so can give a smaller imaginary one. Positions are those of the molecule and the atoms that hold it, with the vacuum along +z."}, "known_errors": ["This method's transition states missed our check against measurements: r²SCAN+rVV10 put 18 of 19, mostly of small molecules on silicon and metals, lower against the gas than experiments do, and was off by 0.38 eV on average (76% of their mean size, or 3.7 decades in a rate at 250 °C), and rev-vdW-DF2 by 0.30 eV (59%). A second check judged r²SCAN+rVV10's mean errors by pass marks that we fixed beforehand. Its measurements are mostly of small molecules, and its desorptions mostly of weakly bound ones, near 200 K. The 55 free-energy barriers to desorption from metals were 22% off, mostly too high, which passes, but is no better than guessing one value for all (rev-vdW-DF2 was 30% off, mostly too low, and misses). Without Au and Ag r²SCAN+rVV10's error is 32%, which would miss. The 31 on bare oxides and graphite were 18% off, which passes (rev-vdW-DF2 was 29% off, and misses). The 20 prefactors of desorption were 1.5 decades off, mostly too high, which only just passes, but is no better than guessing one value for all. The 16 free-energy barriers to a first reaction on metals were 26% off, mostly too low, which misses (rev-vdW-DF2 was 26% off, mostly too low, and misses). The 14 free-energy barriers to a layer's decomposition on metals were 51% off, mostly too high, which misses, and is no better than guessing one value for all (rev-vdW-DF2 was 50% off, and misses). The worst was four times too high, in a perfect layer that left its fragments no free site, and 3 more layers gave no value. The 10 chances that a precursor reacts at a collision were 4.2 decades off, too high in 8, which misses, and is no better than guessing one value for all (rev-vdW-DF2 was 4.0 decades off, too high in 8, and misses). About half of those references are our estimates from the dose that saturates a face, whereas the calculation is for its best site. The 12 chances that H₂ or CH₄ reacts at a collision with a metal were 1.6 decades off, too high in 12, which passes (rev-vdW-DF2 was 1.0 decades off, too high in 10, and passes). The 43 full layers' densities were 27% off, which misses. On metals the outcome was right for 42 of 43 molecules that react on heating, and 18 of 27 that leave whole, which misses. Another 5 of its slowest cases hadn't ended. No rate was checked for a precursor of Mo, Ru or Hf, on a native oxide, or for any precursor on a layer.", "In r²SCAN+rVV10, 39 bound states moved by 0.02 eV on average (1% of the binding), and by 0.2 eV at most. The tops of 34 fastest reactions moved by 0.11 eV (11% of the barrier): four were lower by 0.1 to 0.5 eV, and three were higher, the worst by 0.8 and 1.2 eV. Once a slower reaction's top fell by 0.5 eV, which made it the fastest. Both searches share their potentials and their rules for sites, so they can miss the same path.", "Outside the rates, energies are electronic ones, extrapolated to no smearing, with no zero-point, thermal or entropy terms and no spin–orbit coupling. They hold for this slab and coverage, and the slab's size wasn't varied for this case.", "The face is one ideal slab, without steps, defects or impurities other than any that its description names, and it carries one such molecule in each cell.", "These are calculated steps on ideal slabs, and no forecast of whether or where a film grows, even where the methods agree. A rule that we built on such steps called 22 of 50 published cases of selective deposition rightly (44%), where always saying “no selectivity” gets 25."], "doubts": ["The fragment is taken as given. By r²SCAN+rVV10 at 250 °C and 10 Pa it forms at 10^3.8 s⁻¹ for each site. That first reaction has doubts of its own.", "Some of these results are doubtful; see the notes after them."], "binding": {"value": {"quantity": "adsorption energy, which is negative where it binds. With its sign turned it's the barrier to desorption, if none lies in the way of adsorption", "eV": {"r²SCAN+rVV10": -0.13, "HSE06-D3(BJ)": -0.15, "optB88-vdW": -0.13, "rev-vdW-DF2": -0.09, "ωB97M-V": -0.14}, "agreement": "The slab's 5 methods with dispersion agree on the sign, and span 0.06 eV, or 46% of r²SCAN+rVV10's value."}, "held_by": "no bond or hydrogen bond, going by distances", "shortest_distances_Å": {"its H to the face's Ti": 2.63}, "states": {"the surface alone": {"bonded_neighbours_Å": {"Ti100": "O11 1.77, O115 1.85, O89 1.88, O71 1.88, O50 2.15"}, "bader_charges_e": {"Ti100": 2.32}, "gap_eV": {"r²SCAN+rVV10": 2.56, "HSE06-D3(BJ)": 3.5}, "band_edges_from_the_vacuum_eV": {"r²SCAN+rVV10": {"highest_filled": -6.99, "lowest_empty": -4.44}, "HSE06-D3(BJ)": {"highest_filled": -7.49, "lowest_empty": -3.99}}, "dipole_e_Å": 0.44}, "the free molecule": {"bonded_neighbours_Å": {"H134": "H135 0.74", "H135": "H134 0.74"}, "bader_charges_e": {"H134": 0.0, "H135": 0.0}, "homo_lumo_gap_eV": {"r²SCAN+rVV10": 10.91, "HSE06-D3(BJ)": 11.49}}, "the bound molecule": {"bonded_neighbours_Å": {"Ti100": "O11 1.78, O115 1.85, O89 1.89, O71 1.90, O50 2.15", "H134": "H135 0.75", "H135": "H134 0.75"}, "bader_charges_e": {"Ti100": 2.33, "H134": 0.0, "H135": 0.01, "sum over the atoms from the gas": 0.01}, "gap_eV": {"r²SCAN+rVV10": 2.57, "HSE06-D3(BJ)": 3.52}, "dipole_e_Å": 0.47}}, "vibrations": {"method": "r²SCAN+rVV10, harmonic, with imaginary wavenumbers written as negative", "moving_atoms": "H2", "zero_point_energy_less_the_reactants_eV": 0.08, "wavenumbers_per_cm": [4329, 568, 249, 231, 224, 128]}, "positions_Å": "O11 -1.18 9.09 13.89; O50 0.46 6.85 13.82; O71 -1.66 6.88 15.55; O89 1.42 8.80 15.24; Ti100 -0.38 8.24 15.22; O115 -0.76 9.35 16.66; H134 0.45 6.49 17.00; H135 1.08 6.88 16.93"}, "notes_on_the_binding": ["HSE06-D3(BJ)'s values are less sure, since the program warned of the surface alone (dispersion reference change)."], "reactions": [{"sort": "transfer of its hydrogen to the fragment's acac", "equation": "MoO₂(acac)* + H₂ → MoHO₂* + Hacac", "reacting_bonds": {"where_the_path's_search_began": "at the grafted Mo, with the molecule's hydrogen going straight to the acac", "bonds_to_form": ["H135–O126", "Mo117–H134"], "bonds_to_break": ["H134–H135"], "bonds_free_to_break_or_stay": ["Mo117–O122", "Mo117–O126"]}, "outcome": "One saddle was found on the path.", "doubts": ["Some of these results are doubtful; see the notes after them."], "values": [{"quantity": "barrier, from the bound molecule to the highest saddle", "eV": {"r²SCAN+rVV10": 1.62, "HSE06-D3(BJ)": 1.55, "optB88-vdW": 1.6, "rev-vdW-DF2": 1.53, "ωB97M-V": 1.75}, "agreement": "The slab's 5 methods with dispersion span 0.22 eV, or 14% of r²SCAN+rVV10's value."}, {"quantity": "energy of the highest saddle, from the reactants apart", "eV": {"r²SCAN+rVV10": 1.49, "HSE06-D3(BJ)": 1.4, "optB88-vdW": 1.47, "rev-vdW-DF2": 1.43, "ωB97M-V": 1.61}, "agreement": "The slab's 5 methods with dispersion agree on the sign, and span 0.21 eV, or 14% of r²SCAN+rVV10's value."}, {"quantity": "reaction energy with all the products on the surface, from the reactants apart", "eV": {"r²SCAN+rVV10": 0.7, "HSE06-D3(BJ)": 0.46, "optB88-vdW": 0.72, "rev-vdW-DF2": 0.69, "ωB97M-V": 0.5}, "agreement": "The slab's 5 methods with dispersion agree on the sign, and span 0.26 eV, or 37% of r²SCAN+rVV10's value."}, {"quantity": "reaction energy with the by-product in the gas, from the reactants apart", "eV": {"r²SCAN+rVV10": 2.08, "HSE06-D3(BJ)": 1.88, "optB88-vdW": 2.16, "rev-vdW-DF2": 1.89, "ωB97M-V": 1.86}, "agreement": "The slab's 5 methods with dispersion agree on the sign, and span 0.30 eV, or 14% of r²SCAN+rVV10's value."}, {"quantity": "desorption energy of the by-product, which includes the surface's relaxation afterwards, with no barrier searched for", "eV": {"r²SCAN+rVV10": 1.38, "HSE06-D3(BJ)": 1.41, "optB88-vdW": 1.44, "rev-vdW-DF2": 1.2, "ωB97M-V": 1.36}, "agreement": "The slab's 5 methods with dispersion agree on the sign, and span 0.24 eV, or 17% of r²SCAN+rVV10's value."}], "notes": ["Where two minima follow each other on the path, the saddle between them wasn't located. They can differ in conformation or in bonding.", "HSE06-D3(BJ)'s values are less sure, since the program warned of the surface before the step and the adsorbed complex (dispersion reference change)."], "states": [{"state": "the path's start", "is": "a minimum", "energy_eV": -0.05, "lengths_Å": {"H135–O126": 3.59, "Mo117–H134": 3.84, "H134–H135": 0.74, "Mo117–O122": 2.06, "Mo117–O126": 2.05}}, {"state": "intermediate 1", "is": "a minimum", "energy_eV": 1.33, "lengths_Å": {"H135–O126": 2.23, "Mo117–H134": 2.81, "H134–H135": 0.75, "Mo117–O122": 1.87, "Mo117–O126": 3.93}}, {"state": "the saddle", "is": "a saddle", "energy_eV": 1.49, "lengths_Å": {"H135–O126": 1.46, "Mo117–H134": 1.97, "H134–H135": 0.85, "Mo117–O122": 1.93, "Mo117–O126": 3.56}, "angles_deg": {"H134–H135–O126": 166, "Mo117–O126–H135": 26, "H135–H134–Mo117": 104, "O122–Mo117–H134": 81, "O126–Mo117–H134": 36}, "imaginary_wavenumber_per_cm": 373, "bonded_neighbours_Å": {"Mo117": "O118 1.67, O119 1.77, O115 1.84, O122 1.93, H134 1.97", "O122": "C121 1.31, Mo117 1.93", "O126": "C124 1.25", "H134": "H135 0.85, Mo117 1.97", "H135": "H134 0.85"}, "bader_charges_e": {"Mo117": 2.7, "O122": -1.22, "O126": -1.16, "H134": -0.3, "H135": 0.34}, "gap_eV": {"r²SCAN+rVV10": 2.16, "HSE06-D3(BJ)": 3.09}, "dipole_e_Å": 0.19}, {"state": "the path's end", "is": "a minimum", "energy_eV": 0.7, "lengths_Å": {"H135–O126": 0.99, "Mo117–H134": 1.72, "H134–H135": 3.75, "Mo117–O122": 2.19, "Mo117–O126": 4.42}, "bonded_neighbours_Å": {"Mo117": "O118 1.68, O119 1.76, O115 1.86, O122 2.19, H134 1.72", "O122": "C121 1.28, Mo117 2.19", "O126": "H135 0.99, C124 1.31", "H134": "Mo117 1.72", "H135": "O126 0.99"}, "bader_charges_e": {"Mo117": 2.55, "O122": -1.22, "O126": -1.17, "H134": -0.31, "H135": 0.65}, "gap_eV": {"r²SCAN+rVV10": 2.78, "HSE06-D3(BJ)": 3.73}, "dipole_e_Å": 0.26}, {"state": "the surface after the step", "is": "a minimum", "lengths_Å": {"Mo117–H134": 1.72}, "bonded_neighbours_Å": {"Mo117": "O118 1.68, O119 1.74, O115 1.80, H134 1.72", "H134": "Mo117 1.72"}, "bader_charges_e": {"Mo117": 2.49, "H134": -0.33}, "gap_eV": {"r²SCAN+rVV10": 3.18, "HSE06-D3(BJ)": 4.36}, "band_edges_from_the_vacuum_eV": {"r²SCAN+rVV10": {"highest_filled": -8.2, "lowest_empty": -5.02}, "HSE06-D3(BJ)": {"highest_filled": -8.93, "lowest_empty": -4.57}}, "dipole_e_Å": -0.02}, {"state": "the leaving gas", "is": "a molecule of C₅H₈O₂", "lengths_Å": {"H135–O126": 1.04}, "bonded_neighbours_Å": {"O122": "C121 1.25", "O126": "H135 1.04, C124 1.31", "H135": "O126 1.04"}, "bader_charges_e": {"O122": -1.2, "O126": -1.2, "H135": 0.65}, "homo_lumo_gap_eV": {"r²SCAN+rVV10": 4.02, "HSE06-D3(BJ)": 4.88}}], "vibrations_at_its_top": {"method": "r²SCAN+rVV10, harmonic, with imaginary wavenumbers written as negative", "moving_atoms": "C5H9O2", "zero_point_energy_less_the_reactants_eV": 0.12, "wavenumbers_per_cm": [3179, 3161, 3156, 3090, 3075, 3027, 3013, 2739, 1647, 1568, 1472, 1463, 1451, 1449, 1416, 1389, 1382, 1376, 1263, 1212, 1099, 1059, 1044, 1034, 1028, 965, 944, 932, 833, 671, 641, 558, 522, 480, 442, 374, 256, 238, 198, 157, 144, 135, 106, 70, 54, 47, 35, -349]}, "positions_Å": {"the saddle": "O115 -0.72 9.26 16.74; Mo117 0.11 10.36 17.97; O118 -0.29 9.78 19.48; O119 1.75 9.75 17.68; C120 -2.61 12.91 16.28; C121 -1.71 12.96 17.47; O122 -1.13 11.82 17.73; C123 -1.56 14.08 18.24; C124 -0.77 14.21 19.43; C125 -1.05 15.40 20.29; O126 0.12 13.41 19.80; H127 -3.29 12.06 16.37; H128 -3.19 13.83 16.17; H129 -2.02 12.76 15.38; H130 -2.19 14.93 17.98; H131 -0.89 16.32 19.72; H132 -2.09 15.41 20.60; H133 -0.40 15.39 21.17; H134 1.26 11.85 18.56; H135 0.72 12.37 18.97", "the surface after the step": "O115 -0.87 9.32 16.72; Mo117 0.07 10.14 18.02; O118 -0.39 9.59 19.54; O119 1.77 9.88 17.81; H134 -0.26 11.83 18.12"}, "notes_on_the_results": {"doubts": ["Intermediate 1 lies 1.39 eV above the path's start. No path up to it was converged, so a higher saddle may lie there."]}}, {"sort": "transfer of its hydrogen to the fragment's O", "equation": "MoO₂(acac)* + H₂ → MoHO(OH)(acac)*", "reacting_bonds": {"where_the_path's_search_began": "at the grafted Mo, with the molecule's hydrogen going straight to the O", "bonds_to_form": ["H135–O119", "Mo117–H134"], "bonds_to_break": ["H134–H135"]}, "outcome": "One saddle was found on the path. The product has a lower form, which a learned potential found and DFT relaxed, and the way to it wasn't calculated. The reaction energy is that form's.", "values": [{"quantity": "barrier, from the bound molecule to the highest saddle", "eV": {"r²SCAN+rVV10": 1.97, "HSE06-D3(BJ)": 2.1, "optB88-vdW": 2.03, "rev-vdW-DF2": 1.94, "ωB97M-V": 2.2}, "agreement": "The slab's 5 methods with dispersion span 0.26 eV, or 13% of r²SCAN+rVV10's value."}, {"quantity": "energy of the highest saddle, from the reactants apart", "eV": {"r²SCAN+rVV10": 1.84, "HSE06-D3(BJ)": 1.96, "optB88-vdW": 1.9, "rev-vdW-DF2": 1.85, "ωB97M-V": 2.06}, "agreement": "The slab's 5 methods with dispersion agree on the sign, and span 0.22 eV, or 12% of r²SCAN+rVV10's value."}, {"quantity": "reaction energy with all the products on the surface, from the reactants apart", "eV": {"r²SCAN+rVV10": 0.8, "HSE06-D3(BJ)": 0.81, "optB88-vdW": 0.93, "rev-vdW-DF2": 0.89, "ωB97M-V": 0.71}, "agreement": "The slab's 5 methods with dispersion agree on the sign, and span 0.22 eV, or 28% of r²SCAN+rVV10's value."}], "notes": ["HSE06-D3(BJ)'s values are less sure, since the program warned of the surface before the step (dispersion reference change)."], "states": [{"state": "the saddle", "is": "a saddle", "energy_eV": 1.84, "lengths_Å": {"H135–O119": 1.23, "Mo117–H134": 1.91, "H134–H135": 1.01}, "angles_deg": {"H134–H135–O119": 145, "H135–H134–Mo117": 77}, "imaginary_wavenumber_per_cm": 1397, "bonded_neighbours_Å": {"Mo117": "O118 1.68, O115 1.83, O119 1.95, O122 2.05, O126 2.06, H134 1.91, H135 1.95", "O119": "H135 1.23, Mo117 1.95, Ti28 2.00", "H134": "Mo117 1.91", "H135": "O119 1.23, Mo117 1.95"}, "bader_charges_e": {"Mo117": 2.7, "O119": -1.07, "H134": -0.3, "H135": 0.4, "sum over the atoms from the gas": 0.1}, "gap_eV": {"r²SCAN+rVV10": 2.59, "HSE06-D3(BJ)": 3.51}, "dipole_e_Å": 0.56}, {"state": "the settled product", "bonded_neighbours_Å": {"Mo117": "O118 1.67, O115 1.87, O119 2.00, O126 2.08, O122 2.11, H134 1.78", "O119": "H135 0.97, Mo117 2.00, Ti28 2.15", "H134": "Mo117 1.78, Ti100 2.05", "H135": "O119 0.97"}, "bader_charges_e": {"Mo117": 2.63, "O119": -1.15, "H134": -0.32, "H135": 0.61}, "gap_eV": {"r²SCAN+rVV10": 2.7, "HSE06-D3(BJ)": 3.64}, "dipole_e_Å": 0.8}]}, {"sort": "addition of its H–H to the fragment's oxygen", "equation": "MoO₂(acac)* + H₂ → (MoO₂(acac)·H₂)*, with its H–H bond parted", "reacting_bonds": {"where_the_path's_search_began": "with its H going to an oxo ligand, and the H to an O atom bonded to one Mo", "bonds_to_form": ["H134–O119", "H135–O118"], "bonds_to_break": ["H134–H135"]}, "outcome": "One saddle was found on the path. The product has a lower form, which a learned potential found and DFT relaxed, and the way to it wasn't calculated. The reaction energy is that form's.", "doubts": ["Some of these results are doubtful; see the notes after them."], "values": [{"quantity": "barrier, from the bound molecule to the highest saddle", "eV": {"r²SCAN+rVV10": 2.1, "HSE06-D3(BJ)": 2.17, "optB88-vdW": 2.1, "rev-vdW-DF2": 1.98}, "agreement": "The slab's 4 methods with dispersion span 0.19 eV, or 9% of r²SCAN+rVV10's value."}, {"quantity": "energy of the highest saddle, from the reactants apart", "eV": {"r²SCAN+rVV10": 1.97, "HSE06-D3(BJ)": 2.03, "optB88-vdW": 1.97, "rev-vdW-DF2": 1.89}, "agreement": "The slab's 4 methods with dispersion agree on the sign, and span 0.14 eV, or 7% of r²SCAN+rVV10's value."}, {"quantity": "reaction energy with all the products on the surface, from the reactants apart", "eV": {"r²SCAN+rVV10": -0.17, "HSE06-D3(BJ)": -0.57, "optB88-vdW": 0.28, "rev-vdW-DF2": 0.28}, "agreement": "The slab's 4 methods with dispersion disagree on the sign, and span 0.85 eV, or 500% of r²SCAN+rVV10's value."}], "notes": ["HSE06-D3(BJ)'s values are less sure, since the program warned of the surface before the step and the path's start (dispersion reference change)."], "states": [{"state": "the saddle", "is": "a saddle", "energy_eV": 1.97, "lengths_Å": {"H134–O119": 1.29, "H135–O118": 1.27, "H134–H135": 1.06}, "angles_deg": {"H135–H134–O119": 120, "H134–H135–O118": 126}, "imaginary_wavenumber_per_cm": 1726, "bonded_neighbours_Å": {"O118": "Mo117 1.77", "O119": "Mo117 1.84, Ti28 2.07", "H134": "none", "H135": "none"}, "bader_charges_e": {"O118": -0.8, "O119": -0.99, "H134": 0.19, "H135": 0.19, "sum over the atoms from the gas": 0.38}, "gap_eV": {"r²SCAN+rVV10": 1.11, "HSE06-D3(BJ)": 2.05}, "dipole_e_Å": 0.45}, {"state": "the settled product", "bonded_neighbours_Å": {"O118": "H135 0.97, Mo117 1.88", "O119": "H134 0.97, Mo117 2.00, Ti28 2.10", "H134": "O119 0.97", "H135": "O118 0.97"}, "bader_charges_e": {"O118": -1.07, "O119": -1.17, "H134": 0.6, "H135": 0.58}, "moments_muB": {"cell": 2.0, "Mo117": 1.52, "Ti100": 0.11}, "gap_eV": {"r²SCAN+rVV10": 0.9, "HSE06-D3(BJ)": 2.15}, "dipole_e_Å": 0.78}], "notes_on_the_results": {"doubts": ["The single point of the path's end has a force of 0.24 eV/Å, where the run that made its structure had 0.02."]}}], "rates": {"about": "Rates are by transition-state theory, from each named method's energies on r²SCAN+rVV10's structures, with a value for each temperature. The spread is the range of the methods' logarithms. rev-vdW-DF2 and optB88-vdW are close kin, so their agreement shows little. Gases are ideal, with their translation, rigid rotation, symmetry number and spin. Calculated vibrations are r²SCAN+rVV10's harmonic ones, of the whole molecule and of the surface's light atoms that it engages. A small imaginary one counts as real, and any under 50 cm⁻¹ is raised to that. Estimated vibrations come from a rule of ours, which turns a gas's rigid motions into soft vibrations and is fitted to calculated ones, so their prefactors are only typical ones. On 919 calculated states, most of them outside that fit, it misses the free energy's thermal part by 12% on average (about 13-fold in a rate at 280 °C), and by far more with bulky ligands, so it's shifted to match a like calculated state where there is one. Where H₂ meets a precursor's fragment, the estimate for a top or an added product is instead the median of the like calculated ones, which misses those by 7% on average. Every site is taken to cover 0.2 nm², to match the calculated one, to ignore its neighbours and to trap each molecule that strikes it while it's empty. Desorption follows from that by detailed balance. “At once” marks a constant over kT/h, about 10¹³ s⁻¹, where this theory fails and no spread is given. A reaction's rate is how fast an unreacted site is converted for good, if that were its only reaction. A product can fall back until its by-product leaves, or until a further step uses it up, which is assumed to take a second. Only the time that a site spends unreacted is counted, so a rate can exceed that step's. The rate includes the wait for a molecule, so it can't exceed the collisions, and methods that all reach that limit may still differ on the barrier. Tunnelling, other conformers and a weakly bound molecule's free gliding are left out, so the spread isn't the whole error. These are single steps on an ideal face, and not rates of growth.", "celsius": [150, 250, 350, 450], "gas_pressure_Pa": 10, "log10_collisions_with_a_site_per_second": [5.3, 5.2, 5.2, 5.1], "the_whole_molecule": {"vibrations": "calculated", "entropy_of_adsorption_J_per_mol_K_at_250_C_and_1_bar": -88, "desorption": {"log10_rate_constant_per_second": {"r²SCAN+rVV10": ["at once", "at once", "at once", "at once"], "rev-vdW-DF2": ["at once", "at once", "at once", "at once"], "optB88-vdW": ["at once", "at once", "at once", "at once"], "HSE06-D3(BJ)": ["at once", "at once", "at once", "at once"], "ωB97M-V": ["at once", "at once", "at once", "at once"]}}, "log10_share_of_sites_taken_if_it_did_not_react": {"r²SCAN+rVV10": [-7.9, -8.1, -8.1, -8.2], "rev-vdW-DF2": [-8.4, -8.4, -8.5, -8.5], "optB88-vdW": [-8.0, -8.1, -8.2, -8.2], "HSE06-D3(BJ)": [-7.7, -7.9, -8.0, -8.1], "ωB97M-V": [-7.8, -8.0, -8.0, -8.1], "spread": [0.7, 0.5, 0.5, 0.4]}}, "reactions": [{"equation": "MoO₂(acac)* + H₂ → MoHO₂* + Hacac", "vibrations": "calculated", "over_its_transition_state_from_the_bound_molecule": {"log10_prefactor_per_second_at_250_C": 11.8, "arrhenius_activation_energy_eV_at_250_C": {"r²SCAN+rVV10": 1.6, "rev-vdW-DF2": 1.51, "optB88-vdW": 1.58, "HSE06-D3(BJ)": 1.53, "ωB97M-V": 1.74}, "log10_rate_constant_per_second": {"r²SCAN+rVV10": [-7.3, -3.7, -1.2, 0.6], "rev-vdW-DF2": [-6.3, -2.8, -0.5, 1.2], "optB88-vdW": [-7.1, -3.5, -1.0, 0.7], "HSE06-D3(BJ)": [-6.5, -3.0, -0.6, 1.1], "ωB97M-V": [-8.9, -5.0, -2.3, -0.4], "spread": [2.6, 2.2, 1.8, 1.6]}}, "log10_reverse_rate_constant_per_second": {"r²SCAN+rVV10": [5.5, 7.1, 8.1, 8.9], "rev-vdW-DF2": [5.9, 7.4, 8.4, 9.2], "optB88-vdW": [5.8, 7.3, 8.4, 9.1], "HSE06-D3(BJ)": [3.7, 5.6, 6.9, 7.8], "ωB97M-V": [1.6, 3.9, 5.5, 6.6], "spread": [4.3, 3.5, 2.9, 2.6]}, "desorption_of_its_by_product": {"log10_prefactor_per_second_at_250_C": 18.1, "arrhenius_activation_energy_eV_at_250_C": {"r²SCAN+rVV10": 1.23, "rev-vdW-DF2": 1.05, "optB88-vdW": 1.29, "HSE06-D3(BJ)": 1.26, "ωB97M-V": 1.21}, "log10_rate_constant_per_second": {"r²SCAN+rVV10": [3.5, 6.3, 8.2, 9.5], "rev-vdW-DF2": [5.6, 8.0, 9.6, 10.8], "optB88-vdW": [2.8, 5.7, 7.7, 9.1], "HSE06-D3(BJ)": [3.1, 6.0, 7.9, 9.3], "ωB97M-V": [3.7, 6.5, 8.3, 9.7], "spread": [2.8, 2.3, 1.9, 1.7]}}, "log10_chance_that_a_colliding_molecule_reacts_before_it_leaves": {"r²SCAN+rVV10": [-22.5, -17.7, -14.8, -12.8], "rev-vdW-DF2": [-20.4, -16.5, -14.1, -12.4], "optB88-vdW": [-23.4, -18.4, -15.1, -12.9], "HSE06-D3(BJ)": [-20.2, -16.3, -13.9, -12.2], "ωB97M-V": [-22.0, -18.1, -15.5, -13.6], "spread": [3.2, 2.1, 1.6, 1.4]}, "log10_rate_per_site_per_second_if_it_were_the_only_reaction": {"r²SCAN+rVV10": [-17.2, -12.5, -9.6, -7.7], "rev-vdW-DF2": [-15.1, -11.3, -8.9, -7.3], "optB88-vdW": [-18.1, -13.2, -10.0, -7.8], "HSE06-D3(BJ)": [-14.9, -11.1, -8.7, -7.0], "ωB97M-V": [-16.7, -12.9, -10.3, -8.5], "spread": [3.2, 2.1, 1.6, 1.5]}}, {"equation": "MoO₂(acac)* + H₂ → MoHO(OH)(acac)*", "note": "By r²SCAN+rVV10 at 150 °C its product mostly falls back, so its rate rests on the assumed further step, and would be higher if that is quicker.", "vibrations": "calculated and estimated", "over_its_transition_state_from_the_bound_molecule": {"log10_prefactor_per_second_at_250_C": 11.1, "log10_rate_constant_per_second": {"r²SCAN+rVV10": [-11.9, -7.5, -4.5, -2.4], "rev-vdW-DF2": [-11.6, -7.2, -4.3, -2.1], "optB88-vdW": [-12.6, -8.1, -5.0, -2.8], "HSE06-D3(BJ)": [-13.5, -8.8, -5.6, -3.3], "ωB97M-V": [-14.7, -9.7, -6.4, -4.0], "spread": [3.1, 2.5, 2.1, 1.9]}}, "log10_rate_per_site_per_second_if_it_were_the_only_reaction": {"r²SCAN+rVV10": [-21.8, -19.7, -18.2, -17.2], "rev-vdW-DF2": [-22.9, -20.5, -18.9, -17.8], "optB88-vdW": [-23.4, -21.0, -19.3, -18.1], "HSE06-D3(BJ)": [-22.0, -19.7, -18.3, -17.2], "ωB97M-V": [-22.5, -18.9, -17.5, -16.5], "spread": [1.6, 2.1, 1.8, 1.6]}}, {"equation": "MoO₂(acac)* + H₂ → (MoO₂(acac)·H₂)*, with its H–H bond parted", "vibrations": "calculated and estimated", "over_its_transition_state_from_the_bound_molecule": {"log10_prefactor_per_second_at_250_C": 11.1, "log10_rate_constant_per_second": {"r²SCAN+rVV10": [-13.5, -8.8, -5.6, -3.3], "rev-vdW-DF2": [-12.0, -7.6, -4.6, -2.4], "optB88-vdW": [-13.5, -8.8, -5.6, -3.3], "HSE06-D3(BJ)": [-14.4, -9.5, -6.2, -3.8], "spread": [2.4, 1.9, 1.6, 1.4]}}, "log10_rate_per_site_per_second_if_it_were_the_only_reaction": {"r²SCAN+rVV10": [-21.4, -16.9, -13.8, -11.5], "rev-vdW-DF2": [-20.4, -16.1, -14.1, -13.5], "optB88-vdW": [-21.4, -16.9, -14.2, -13.6], "HSE06-D3(BJ)": [-22.1, -17.4, -14.2, -11.9], "spread": [1.7, 1.3, 0.4, 2.1]}}]}, "notes_on_the_results": {"doubts": ["This is one patch of 1.5 nm² of one glass, whose sites differ from each other and from other patches'. It has a hollow about 5 Å deep. In r²SCAN+rVV10 its three water molecules gain 1.35, 1.05 and 0.44 eV in turn, so the last is too weakly bound to stay even in moist air, and the second would probably desorb in a hot, dry reactor.", "D3's coefficients for Mo switch near these structures, by a step of about 0.09 eV for each such atom, so HSE06-D3(BJ)'s values are less sure."]}, "run_times": ["r²SCAN+rVV10 relaxation, with the learned potential PET-MAD choosing the steps, 16 runs (120 to 135 atoms): 87 to 811 s each on 16 vCPUs (AMD EPYC, Intel Xeon).", "r²SCAN+rVV10 single point, with a search for lower electronic states, 26 runs (120 to 135 atoms): 102 to 1,279 s each on 16 vCPUs (AMD EPYC, Intel Xeon).", "r²SCAN+rVV10 relaxation of a molecule in the DFT code, with the learned potential PET-MAD choosing the steps, 2 runs (2 to 15 atoms): 13 to 33 s each on 8 vCPUs (AMD EPYC).", "r²SCAN+rVV10 single point of a molecule in the DFT code, with a search for lower electronic states, 2 runs (2 to 15 atoms): 18 to 126 s each on 8 vCPUs (AMD EPYC, Intel Xeon).", "search for the step's paths with the learned potential PET-MAD and D3(BJ), 3 runs (135 atoms): 1,659 to 2,940 s each on 16 vCPUs (AMD EPYC, Intel Xeon).", "first guesses at the step's saddles with the learned potential PET-MAD and D3(BJ), 3 runs (135 atoms): 355 to 456 s each on 16 vCPUs (AMD EPYC, Intel Xeon).", "searches for saddles and their ends with a learned potential, and not DFT, 9 runs (135 atoms): 3 to 135 s each on one shared H100.", "turning groups about their bonds, with no energies, 3 runs: 2 s each on 4 vCPUs (Intel Xeon).", "checks of the proposed structures with the learned potential PET-MAD and D3(BJ), 3 runs (135 atoms): 330 to 507 s each on 8 vCPUs (AMD EPYC).", "r²SCAN+rVV10 search for saddles and their ends in the DFT code, with the learned potential PET-MAD choosing the steps, 3 runs (135 atoms): 1,152 to 2,319 s each on 32 vCPUs (AMD EPYC, Intel Xeon).", "r²SCAN+rVV10 search for saddles and their ends in the DFT code, with the learned potential PET-MAD choosing the steps (135 atoms): 412 s on 16 vCPUs (Intel Xeon).", "anneals by molecular dynamics, and relaxations with a learned potential, and not DFT, 3 runs (120 to 135 atoms): 31 to 59 s each on one shared H100.", "rev-vdW-DF2 single point of a molecule in the DFT code, with a search for lower electronic states, 2 runs (2 to 15 atoms): 10 to 59 s each on 8 vCPUs (AMD EPYC, Intel Xeon).", "optB88-vdW single point of a molecule in the DFT code, with a search for lower electronic states, 2 runs (2 to 15 atoms): 10 to 69 s each on 8 vCPUs (AMD EPYC, Intel Xeon).", "HSE06-D3(BJ) single point of a molecule in the DFT code, with a search for lower electronic states, 2 runs (2 to 15 atoms): 9 to 201 s each on 8 vCPUs (AMD EPYC, Intel Xeon).", "ωB97M-V single point of a molecule in the DFT code, with a search for lower electronic states, 2 runs (2 to 15 atoms): 25 to 273 s each on 8 vCPUs (AMD EPYC, Intel Xeon).", "rev-vdW-DF2 single point, with a search for lower electronic states, 3 runs (133 to 135 atoms): 93 to 246 s each on 16 vCPUs (Intel Xeon).", "optB88-vdW single point, with a search for lower electronic states, 3 runs (133 to 135 atoms): 90 to 144 s each on 16 vCPUs (AMD EPYC).", "HSE06-D3(BJ) single point, with a search for lower electronic states, 3 runs (133 to 135 atoms): 482 to 1,726 s each on 16 vCPUs (AMD EPYC, Intel Xeon).", "ωB97M-V single point, with a search for lower electronic states, 2 runs (133 to 135 atoms): 2,227 to 4,109 s each on 16 vCPUs (Intel Xeon).", "rev-vdW-DF2 single points on 4 structures in the DFT code, with a search for lower electronic states (135 atoms): 999 s on 16 vCPUs (Intel Xeon).", "optB88-vdW single points on 4 structures in the DFT code, with a search for lower electronic states (135 atoms): 523 s on 16 vCPUs (AMD EPYC).", "HSE06-D3(BJ) single points on 4 structures in the DFT code, with a search for lower electronic states (135 atoms): 2,279 s on 16 vCPUs (AMD EPYC).", "ωB97M-V single points on 4 structures in the DFT code, with a search for lower electronic states (135 atoms): 21,198 s on 16 vCPUs (Intel Xeon).", "rev-vdW-DF2 single points on 3 structures in the DFT code, with a search for lower electronic states, 2 runs (135 atoms): 422 to 646 s each on 16 vCPUs (AMD EPYC, Intel Xeon).", "optB88-vdW single points on 3 structures in the DFT code, with a search for lower electronic states, 2 runs (135 atoms): 216 to 811 s each on 16 vCPUs (AMD EPYC).", "HSE06-D3(BJ) single points on 3 structures in the DFT code, with a search for lower electronic states, 2 runs (135 atoms): 1,586 to 3,626 s each on 16 vCPUs (AMD EPYC).", "ωB97M-V single points on 3 structures in the DFT code, with a search for lower electronic states (135 atoms): 5,662 s on 16 vCPUs (AMD EPYC).", "r²SCAN+rVV10 force constants by finite differences in the DFT code, 7 runs (120 to 135 atoms): 375 to 2,287 s each on 16 vCPUs (AMD EPYC, Intel Xeon).", "r²SCAN+rVV10 force constants by finite differences in the DFT code, 2 runs (2 to 15 atoms): 25 to 721 s each on 8 vCPUs (AMD EPYC)."]}